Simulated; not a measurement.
{"formula": "BaYCuSe3", "space_group": "Cmcm", "property": "point defect", "of": {"defect": "N on Se's site", "site": ["Se", "4c", 0, 0.9321, 0.25]}, "method": {"name": "DD-RSH-CAM supercell at one k-point, with the atoms held where r²SCAN+rVV10 left them after a search in PBEsol, and corrected for its size", "program": "VASP 6.6.1, with our DFT code for the band gap and the permittivities, and pydefect 0.10.1 for the correction", "known_error": "Four deep acceptors' levels were 0.4 to 1.2 eV deeper than measured."}, "notes": ["Charges from +1 to −1 were calculated, in a supercell of 60 atoms whose images lie 10.6 Å apart. There, at one mean-value k-point, away from Γ, VASP relaxed eleven defect structures with PBEsol, and then, with r²SCAN+rVV10, the best at each charge that the defect held. A relaxation stops, often at its first step in the second functional, once it is predicted to gain under 4 meV more in the first or 8 meV in the second, and that gain is counted. One that runs out of steps may have up to 50 meV left. The size correction (after Kumagai and Oba) uses a static permittivity of 12.4 to 15.9 by axis. Of two sites it is on the one that is lowest at a charge of −1, by 0.12 eV in PBEsol. Its other charges were started only there, and on another site its levels may differ.", "Only the nearest neighbours are listed, so longer bonds may be left out.", "The remaining notes are on the crystal's structure and ground state.", "r²SCAN+rVV10 puts Cu's and Ag's filled d levels too high, so such a compound's gap is typically 0.6 to 1.1 eV too narrow, and can close."], "values": {"host_band_gap_eV": 2.17, "stable_charges": [0, -1], "further_charges_may_be_stable": true, "transition_levels": [{"charges": "0/-1", "above_valence_band_eV": 0.64, "below_conduction_band_eV": 1.52}]}, "structure": {"cell": {"a": 4.148, "b": 13.908, "c": 10.591}, "sites": [["Ba", "4c", 0, 0.2538, 0.25], ["Y", "4a", 0, 0, 0], ["Cu", "4c", 0, 0.533, 0.25], ["Se", "4c", 0, 0.9321, 0.25], ["Se", "8f", 0, 0.3648, 0.5616]], "relaxed_in": "r²SCAN+rVV10", "starting_structure": "a calculated one from the Materials Project"}, "ground_state": {"method": "r²SCAN+rVV10", "program": "our DFT code", "energy_above_hull_meV_per_atom": 0, "magnetic_order": "none"}, "notes_on_the_results": {"notes": ["VASP then ran DD-RSH-CAM on three of the defect's structures and on the perfect cell, with the atoms held. Those are the states that were stable in r²SCAN or might become so, and the hybrid hasn't tested any other charge. The valence-band top is the perfect cell's highest level, moved by r²SCAN's step from its k-point to the true top, and the gap of 2.2 eV is DD-RSH-CAM's by our DFT code. DD-RSH-CAM's share of exact exchange falls from 100% at short range to 15% at long range, which is the inverse of the crystal's electronic permittivity, and is half way between at 0.4 Å. In our tests DD-RSH-CAM gives Cu₂O its measured gap, but makes those of CuCl, CuBr and CuI 0.5 to 0.8 eV too wide.", "As the Fermi level rises through the gap, the defect's charge goes from 0 to −1. (0/−1) lies 0.64 eV above the valence-band top and 1.52 eV below the conduction-band bottom. No positive state was found to be stable in the gap (but no starting structure put a second hole into the first one's distortion).", "Counting from the valence-band top, the study from r²SCAN+rVV10's energies, in HSE06's gap of 1.8 eV, has (0/−1) at 0.40 eV. That puts (0/−1) 1.38 eV below HSE06's conduction-band bottom. That study's energy at a charge of 0 isn't plain r²SCAN's, whose self-interaction tends to spread a carrier. The trapped hole's energy is taken from its orbital, as calculated in the same structure without that carrier.", "At a charge of −1, it has 2 Cu at 2.09 Å, 2 Y at 2.33 Å and 2 Ba at 3.15 Å, where Se had 2 Cu at 2.50 Å, 2 Y at 2.81 Å and 2 Ba at 3.23 Å. At a charge of 0, with one unpaired electron and 79% of the atoms' spin on one N and two Cu, it has 2 Cu at 1.96 Å and 2 Y at 2.39 Å, where Se had 2 Cu at 2.50 Å, 2 Y at 2.81 Å and 2 Ba at 3.23 Å (of which 2 Ba are now 3.53 Å away), and lies 0.5 Å off the site.", "With self-interaction taken out, the study in r²SCAN traps a hole 0.40 eV from the valence-band top, at a charge of 0. Methods can differ by half an eV or more on such a carrier, even on one structure."]}, "run_times": {"this_property": ["Our DFT code, r²SCAN DFPT permittivity and Born charges with their ground state (12 atoms, 96 k-points, further k-points of its own for the field's response): 43 s on 16 vCPUs (AMD EPYC).", "Our DFT code, RPA@r²SCAN dielectric matrix at one q-point with its ground state (12 atoms, 3 k-points, 1,274 empty bands, 150 eV screening cutoff): 39 s on 16 vCPUs (AMD EPYC).", "Our DFT code, DD-RSH-CAM single point (12 atoms, 81 k-points): 3.8 min on 16 vCPUs (AMD EPYC).", "Our DFT code, DD-RSH-CAM's screened stand-in single point with band energies (12 atoms, 81 k-points, bands at 2 k-points): 3.6 min on 16 vCPUs (AMD EPYC).", "Our DFT code, r²SCAN single point, 2 runs (12 atoms): 16 s (144 k-points) and 19 s (48 k-points) on 4 vCPUs (AMD EPYC).", "Our DFT code, r²SCAN single point with band energies, 2 runs (12 atoms, 48 k-points): 17 s (bands at 8 k-points) and 29 s (bands at 52 k-points) on 4 vCPUs (AMD EPYC).", "Our DFT code, HSE06 single point with band energies (12 atoms, 81 k-points, bands at 2 k-points): 4.0 min on 16 vCPUs (AMD EPYC).", "Our DFT code, r²SCAN single point with band energies (12 atoms, 96 k-points, bands at 4 k-points): 18 s on 4 vCPUs (AMD EPYC).", "Our DFT code, r²SCAN DFPT Γ-point phonons, permittivity and Born charges with their ground state (12 atoms, 96 k-points, further k-points of its own for the field's response): 79 s on 16 vCPUs (AMD EPYC).", "pydefect, finite-size charge corrections, 17 runs: 2 to 4 s each on 4 vCPUs (AMD EPYC), summing to 48 s.", "Its runs, timed or not, include those on the perfect crystal, and the semilocal search for the defect's structures."]}}